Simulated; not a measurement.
{"formula": "Pd3VSe4", "space_group": "P-43m", "property": "magnetic moments under pressure", "method": {"name": "r²SCAN+rVV10, from cells of slightly less and more volume with the shape and atoms relaxed, at 0 K", "program": "dft", "known_error": "In our tests of r²SCAN on three strongly magnetic metals, the net moment's fall with pressure was within 12% of the measured one in two of them, but three times too small in YFe₂, and in 29 crystals whose d ln m/d ln V was 1 or more, another meta-GGA found no magnetic order in half, and typically differed by a factor of two in the rest."}, "notes": ["The remaining notes are on the crystal's structure and ground state.", "Without a U, r²SCAN+rVV10 can turn an insulating sulfide or selenide with moments into a metal, as r²SCAN did GaV₄S₈ in our tests, though most such metals had no gap in HSE06 either."], "caution": "Some of these results are doubtful; see the notes after them.", "values": {"log_moment_slope_with_log_volume": null, "hydrostatic_bulk_modulus_GPa": 35.8}, "structure": {"cell": {"a": 5.781}, "sites": [["Pd", "3c", 0, 0.5, 0.5], ["V", "1b", 0.5, 0.5, 0.5], ["Se", "4e", 0.2635, 0.2635, 0.2635]], "relaxed_in": "r²SCAN+rVV10", "starting_structure": "a calculated one from the Alexandria database"}, "ground_state": {"method": "r²SCAN+rVV10", "program": "dft", "energy_above_hull_meV_per_atom": 149, "magnetic_order": "ferromagnetic"}, "notes_on_the_results": {"notes": ["With 2% less and more volume (steps of 0.02 in ln V), and the shape and atoms relaxed, in the same magnetic order, the pressure changes by +0.74 and −0.69 GPa, which is a bulk modulus of 35.8 GPa.", "The integral of the spin density's size, which is 0.14 μB per atom, changes by +0.33% when squeezed and by −3.53% when stretched. Those make no single slope, as where the spin state changes. The squeezed side alone gives a d ln m/d ln V of −0.17 and the stretched side −1.76, and neither counts as a result.", "Its elastic constants didn't settle whether the structure is mechanically stable, and these results are for it with its symmetry kept.", "The remaining notes are on the crystal's structure and ground state.", "DFT often gives a metal weak moments that the real one lacks, so this one's may not be real."]}, "run_times": {"this_property": ["r²SCAN+rVV10 relaxation in a fixed cell, 3 runs (8 atoms, 500 k-points, spin-polarised, 3 steps): 17 to 22 s each on 16 vCPUs (AMD EPYC), summing to 56 s."]}}